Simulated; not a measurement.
{"fragment": "SiClCH3", "formula": "SiCH3Cl", "face": "HfSi(210)", "about": "Part of a network of reactions for the thermal atomic layer deposition of HfSi on itself. The slab was cut from the crystal at rev-vdW-DF2's lattice (a = 6.878, b = 3.778, c = 5.234 Å), and is 6.0 Å thick, with its lowest 42% of atoms held and Si outermost. In rev-vdW-DF2 it had the lowest surface energy of 39 endings of 9 low-index faces that aren't polar, each in its smallest cell, at chemical potentials midway between those of the film's equilibria with its two neighbouring solids. In rev-vdW-DF2's tests of this slab with Cl, CO and an adatom, a finer k-mesh than the energies' moved an energy of adsorption by up to 0.004 eV (0.2%), a wider cell (where the site was the same) by 0.009 eV (0.5%), and more held layers by 0.07 eV (4.1%), where the percentages are of those energies' mean size.", "method": "Plane-wave PAW DFT. rev-vdW-DF2 made the structures and vibrations, from starts that learned potentials proposed, and r²SCAN+rVV10, optB88-vdW and RPBE are single points on those structures. optB88-vdW is close kin to rev-vdW-DF2, so their agreement shows little, and RPBE has no dispersion, so it binds large fragments too weakly. A star marks what is adsorbed. Each fragment is alone in its cell on a clean face, where a film that grows is crowded and rough. Energies are electronic, with no zero-point energy unless they say so. The slab is Hf24Si24, with its lowest 20 atoms held, in a cell of 1.07 nm² by 22.5 Å, with a dipole correction. Its k-mesh is 2×2 shifted for structures and 3×3 for energies, which are extrapolated from a Gaussian smearing of 0.2 eV. Each energy had a search for lower electronic states. rev-vdW-DF2's also tested for a magnet, and the other methods have spin only where it found one. Free molecules and solids were relaxed in rev-vdW-DF2 too, in cells and meshes of their own, and each method has one cutoff for them and the slab. Atoms count as bonded within 1.22 times the sum of their covalent radii plus 0.1 Å, and hollows of different stacking aren't told apart. Wavenumbers are with the slab held still, so by the reduced mass the stretch of a bond to one of its atoms is too low, by up to about half where that atom is much the lighter.", "search": "The learned potential PET-MAD relaxed 112 starts, which were made by docking it at random sites. It then tried 64 changes to the lowest. Another learned potential relaxed 144 more starts. DFT relaxed 4 of the proposed structures.", "known_errors": ["Against 9 binding energies of H, O and small molecules on Ru, Rh and Ir, derived from measurements, the mean absolute error was 0.33 eV (29% of the mean size) in rev-vdW-DF2, 0.49 (43%) in r²SCAN+rVV10, 0.33 (29%) in optB88-vdW and 0.29 (25%) in RPBE. In rev-vdW-DF2, all of them were too strong. RPBE's error is mostly that of NH₃ and two alkanes, which it binds too weakly or not at all. In rev-vdW-DF2, 7 differences between them of over 0.2 eV (0.61 on average) were 25% off, and 100% had the right sign. So rev-vdW-DF2 missed our pass mark (0.2 eV and 25%, with differences under 50% off and 85% right in sign). Trends between faces are barely tested. No measured case had a halogen, a precursor or a large ligand, or was on Mo or a compound.", "A random 75 early fragments were searched again, about three times as hard and from another seed. In rev-vdW-DF2 that found a state over 0.1 eV lower (3% of a mean formation energy) in 6 of them, by at most 0.8 eV. The larger ones among them had had about 50 to 65 starts on PET-MAD, where later ones have 112."], "first_starts_that_became_something_else_on_PET-MAD": {"SiCH3* + Cl*": 29}, "formation_energy_eV": {"reaction": "CH4(g) + SiH4(g) + HCl(g) → SiClCH3* + 3 H2(g)", "rev-vdW-DF2": -1.66, "r²SCAN+rVV10": -1.63, "optB88-vdW": -1.65, "RPBE": -0.75, "range": "0.91 eV, 64% of their mean size (0.03 eV without RPBE)", "signs": "agree"}, "in_rev-vdW-DF2": {"bonded": "Si to 2 Hf and 1 Si; Cl to 1 Hf", "bonds_to_the_slab_Å": {"Si5–Si(s)": [2.44], "Si5–Hf(s)": [2.6, 3.13], "Cl6–Hf(s)": [2.57]}, "own_bonds_Å": {"C1–H2": 1.1, "C1–H3": 1.1, "C1–H4": 1.1, "C1–Si5": 1.89, "Si5–Cl6": 2.35}, "bader_charge_e": -0.48, "bader_charges_e": {"C1": -0.69, "H2": 0.03, "H3": 0.02, "H4": 0.02, "Si5": 0.84, "Cl6": -0.7}, "work_function_eV": {"clean": 4.4, "with_it": 4.25}, "d_band_centre_of_the_bonded_atoms_when_clean_eV": 1.42, "largest_move_of_a_slab_atom_Å": 0.19, "wavenumbers_cm-1": "72 82 88 147 172 196 211 238 287 665 747 761 1213 1391 1399 2935 3012 3036", "poses_and_their_eV_above_it_on_the_structures_mesh": [["Si to 2 Hf and 1 Si; Cl to 1 Hf", 0.0], ["Si to 2 Hf and 1 Si; Cl to 1 Hf", 0.04]], "structure_Å": "C1 0.00 0.00 3.12; H2 0.38 -0.96 3.49; H3 0.84 0.68 2.91; H4 -0.64 0.46 3.89; Si5 -0.98 -0.20 1.51; Cl6 -2.28 -2.01 2.25; Hf(s) -1.51 0.77 -0.85; Hf(s) -2.15 -2.50 -0.27; Si(s) 0.40 -1.50 -0.02"}, "doubts": ["Some of these results are doubtful; see the notes after them."], "notes_on_the_results": {"doubts": ["In DFT 2 of its 4 starts didn't stay whole, and the lowest of those became SiCH3* + Cl*, so this minimum may be a high and short-lived one, whose energy is no guide to how strongly the face binds it."]}, "run_times": ["a search for a fragment's poses with the learned potential PET-MAD (54 atoms): 358 s on 16 vCPUs (Intel Xeon).", "relaxations with a learned potential, and not DFT (54 atoms): 19 s on one shared H100.", "rev-vdW-DF2 relaxation of a slab, 5 runs (48 to 54 atoms): 69 to 222 s each on 16 vCPUs (AMD EPYC, Intel Xeon).", "rev-vdW-DF2 single point on a slab, with a search for lower electronic states, 3 runs (48 to 54 atoms): 25 to 604 s each on 16 vCPUs (Intel Xeon).", "r²SCAN+rVV10 single point on a slab, with a search for lower electronic states, 2 runs (48 to 54 atoms): 90 to 207 s each on 16 vCPUs (AMD EPYC, Intel Xeon).", "optB88-vdW single point on a slab, with a search for lower electronic states, 2 runs (48 to 54 atoms): 44 to 50 s each on 16 vCPUs (AMD EPYC).", "RPBE single point on a slab, with a search for lower electronic states, 2 runs (48 to 54 atoms): 24 to 70 s each on 16 vCPUs (AMD EPYC).", "rev-vdW-DF2 force constants of an adsorbate by finite differences in the DFT code (54 atoms): 1,141 s on 16 vCPUs (Intel Xeon)."]}